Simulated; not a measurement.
{"formula": "CoPd2Sn6", "space_group": "P2_1/c", "property": "orbital make-up of the electronic states", "method": {"name": "r²SCAN, with Löwdin's projections of the states", "program": "our DFT code", "known_error": "In our tests on 61 crystals, our DFT code and VASP agreed within 0.05 eV on a centre and 1 point on a share nine times in ten, but another choice of orbitals often changes a share by 10 to 60% of itself, and typically moves a centre by 0.1 eV, or by 0.3 for an early metal's d and 0.7 for a metal's p."}, "notes": ["Our DFT code projects the states on free atoms' orbitals, made orthogonal by Löwdin's method, and our own script averages over energy, so counts and shares are approximate.", "A shell's centre is the mean energy of the middle 80% of its filled states, over all its element's atoms, and its marks are the means around their 10% and 90% points. Its count includes its share of the bonds, so a formally empty shell has one too.", "Energies are from the Fermi level, and states are counted down to −12 eV, or −17 for Sn 5s and Sn 5p. A shell may have gaps between its marks, so its centre is a mean and needn't be a level. Weight in a distant band can pull a mark far out, and the centre too.", "Densities of states are of both spins, and are converged to about 5%, except beside narrow peaks and in dips. Those at the Fermi level are averaged over about 0.1 eV, so beside a steep edge they take in its tail.", "The rest of the states lies in shells that aren't named, such as most elements' outer s, or in no orbital, as between the atoms. Most metals' empty p shells aren't projected on, so their neighbours' counts and shares take in part of that weight.", "These states are calculated without spin–orbit coupling, which would split Sn 5p.", "The remaining notes are on the crystal's structure and ground state.", "r²SCAN puts the magnetic metals Cr, Fe and Co too low in energy beside many of their compounds, so one that has been made can seem unstable, most of all where that element is among its competing phases. r²SCAN puts grey tin, the reference for Sn, about 0.1 eV per atom too far below white tin, the metal (against the real difference in Mehl et al., arXiv:2010.07168). So a metal's formation energy can be about 0.1 eV too high for each Sn atom, as our fit to measured intermetallics also finds, with a wide scatter. That changes its energy above the hull only where elemental Sn is a competing phase.", "r²SCAN can give a metal moments that are too large, or that the real one lacks, and can choose the wrong order."], "caution": "The crystal's structure or ground state is in some doubt; see the notes after the results.", "values": {"filled_shells": {"Co 3d": {"electrons_per_atom": 8.0, "centre_eV": -1.81, "lower_mark_eV": -3.4, "upper_mark_eV": -0.8}, "Pd 4d": {"electrons_per_atom": 9.3, "centre_eV": -3.56, "lower_mark_eV": -5.0, "upper_mark_eV": -2.1}, "Sn 5s": {"electrons_per_atom": 1.5, "centre_eV": -7.14, "lower_mark_eV": -10.1, "upper_mark_eV": -2.0}, "Sn 5p": {"electrons_per_atom": 2.5, "centre_eV": -3.47, "lower_mark_eV": -8.1, "upper_mark_eV": -0.8}}, "states_at_the_fermi_level_per_eV_per_atom": 0.44, "mean_states_per_eV_per_atom_in_ranges_from_the_fermi_level": {"−1.5 to 0 eV": 0.61, "−0.3 to 0 eV": 0.36, "0 to 0.3 eV": 0.46, "0 to 1.5 eV": 0.44}, "shares_at_the_fermi_level_percent": {"Sn 5p": 47, "Co 3d": 23, "Sn 5s": 13, "Pd 4d": 10, "the rest": 6}, "states_at_the_fermi_level_per_eV_per_atom_of_its_element": {"Co 3d": 0.93, "Pd 4d": 0.2, "Sn 5s": 0.089, "Sn 5p": 0.31}}, "structure": {"cell": {"a": 6.846, "b": 6.599, "c": 10.762, "beta": 128.13}, "sites": [["Co", "2a", 0, 0, 0], ["Pd", "4e", 0.2259, 0.1716, 0.7382], ["Sn", "4e", 0.0859, 0.1658, 0.4233], ["Sn", "4e", 0.2861, 0.6527, 0.4458], ["Sn", "4e", 0.4021, 0.5479, 0.7781]], "relaxed_in": "r²SCAN", "starting_structure": "a calculated one from the Alexandria database"}, "ground_state": {"method": "r²SCAN", "program": "our DFT code", "energy_above_hull_meV_per_atom": 114, "magnetic_order": "antiferromagnetic", "kind_of_order_is_decided_in_this_method": false}, "notes_on_the_results": {"notes": ["Within 1.5 eV of the Fermi level the density of states, per eV and atom and averaged over about 0.1 eV, is highest (0.97) at −1.40 eV. Within 1.5 eV of the Fermi level it is lowest (0.33) at −0.20 eV.", "The remaining notes are on the crystal's structure and ground state.", "The magnetic order is undecided, since the lowest states are too close to rank with confidence."]}, "run_times": {"this_property": ["Our DFT code, r²SCAN single point with density of states, 2 runs (36 atoms, 96 k-points, 420-point k-mesh for the density of states, spin-polarised): 19 to 22 min each on 16 vCPUs (Intel Xeon)."]}}